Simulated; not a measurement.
{"formula": "Mn2Al3", "space_group": "P-1", "property": "magnetic ground state among collinear orders", "method": {"name": "r²SCAN", "program": "dft", "known_error": "On metals of V to Ni other than oxides and halides in our tests, it told rightly whether a magnet has a net moment or is an antiferromagnet in 82 of 96, made strong magnets' net moments 14% too large on average, and gave moments to 13 of 22 that have no magnetic order. Its competing phases and elements may have used any of our builds. Put on one zero, their energies agreed within 0.13 meV per atom in nine of ten, but about one magnetic run in fifty ended in another state."}, "notes": ["The moments are spins alone, and a site's is that within a sphere whose radius is about 0.4 of its atom's shortest bond.", "A label such as Mn2 counts that element's sites, in the structure's order.", "Plain r²SCAN's moments in the antiferromagnetic metals that we tested were about right where the measured ones are large, but 1 to 2 μB too high where those are about 2 μB or less. Plain r²SCAN also gives moments, small or large, to many metals that have no magnetic order.", "r²SCAN's large moments on Mn made several metals' volumes over 5% too large in our tests."], "caution": "Some of these results are doubtful; see the notes after them.", "values": {"magnetic_order": "antiferromagnetic", "kind_of_order_is_decided_in_this_method": true, "net_moment_μB_per_formula_unit": 0.0, "site_moments_μB": {"Mn2": [3.02, -3.02], "Mn1": [3.22, -3.22], "Al1": [0.09, -0.09], "Al2": [0.03, -0.03], "Al3": [0.06, -0.06]}, "list_of_orders": [{"order": "the ground state's order (spins opposed in all of the Mn1–Mn1 pairs at 2.69 Å, none at 2.71 Å, all of the Mn1–Mn2 pairs at 2.81 Å and none of the Mn2–Mn2 pairs at 3.67 Å)", "energy_meV_per_magnetic_atom": -57}, {"order": "spins opposed in all of the Mn1–Mn1 pairs at 2.69 Å, none at 2.71 Å, none of the Mn1–Mn2 pairs at 2.81 Å and none of the Mn2–Mn2 pairs at 3.67 Å", "energy_meV_per_magnetic_atom": -14.0}, {"order": "spins opposed in none of the Mn1–Mn1 pairs at 2.69 Å, all at 2.71 Å, none of the Mn1–Mn2 pairs at 2.81 Å and none of the Mn2–Mn2 pairs at 3.67 Å", "energy_meV_per_magnetic_atom": -6.7}, {"order": "parallel spins", "energy_meV_per_magnetic_atom": 0}]}, "structure": {"cell": {"a": 4.748, "b": 4.77, "c": 7.096, "alpha": 82.78, "beta": 71.03, "gamma": 68.47}, "sites": [["Mn", "2i", 0.0457, 0.2525, 0.4056], ["Mn", "2i", 0.3379, 0.7562, 0.8094], ["Al", "2i", 0.1445, 0.7518, 0.208], ["Al", "2i", 0.2472, 0.2523, 0.0071], ["Al", "2i", 0.4561, 0.2493, 0.5936]], "relaxed_in": "r²SCAN", "starting_structure": "a calculated one from the Alexandria database"}, "ground_state": {"method": "r²SCAN", "program": "dft", "energy_above_hull_meV_per_atom": 31}, "notes_on_the_results": {"notes": ["By their coarse meshes of k-points, the list's energies can be several meV off.", "The crystal's relaxation began in space group Fdd2 with 10 atoms in the primitive cell, and didn't keep that symmetry.", "Spins are opposed in all of the Mn1–Mn1 pairs at 2.69 Å and in none at 2.71 Å. The spins form alternating (−1 1 2) layers, 1.9 Å apart.", "This is the lowest state found from 31 collinear starts. The list's distances and energies, per Mn, are from rougher runs with fewer k-points, on one structure close to the final one. With the two compared states relaxed and with the full k-points, this state lies 26 meV per Mn below parallel spins. The list leaves out further states, from −0.5 up.", "Parallel spins gain 90 meV per Mn by a distortion that changes the crystal's symmetry, to which an opposed order led, and the comparison allows for that."]}}